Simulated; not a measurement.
{"formula": "K3AgMn2Cl9", "space_group": "P-3m1", "property": "relaxed structure and formation energy", "method": {"name": "r²SCAN+U+rVV10 (U = 1.7 eV on Mn)", "program": "dft", "known_error": "On oxides and halides with a U in our tests, it missed measured formation enthalpies by 0.03 eV per atom and volumes by 2% on average. Its competing phases and elements may have used any of our builds. Put on one zero, their energies agreed within 0.13 meV per atom in nine of ten, but about one magnetic run in fifty ended in another state."}, "notes": ["A learned potential took the relaxation's first steps, and DFT finished it. No distortion of lower symmetry was looked for, except any that an order of spins or orbitals brings, so the crystal may be unstable against one.", "The hull is built from a list of measured and predicted phases of these elements, in the same method. Most of those were relaxed by a learned potential and then loosely by DFT, which in a few left the potential's cell as it was.", "The energies of the metals with a U, and of O₂, F₂ and Cl₂, each have a shift that is fitted to measured formation enthalpies.", "The states at the Fermi level are averaged over about 0.1 eV.", "A label such as K1 counts that element's sites, in the structure's order.", "The formation energy is relative to bcc K, fcc Ag, Mn's fitted energy and Cl₂'s fitted energy.", "Our list of phases has no other structure of this formula, so none was compared.", "r²SCAN+U+rVV10 can choose the wrong magnetic order, or give one to a crystal that really has none."], "caution": "Some of these results are doubtful; see the notes after them.", "values": {"formation_energy_eV_per_atom": -1.678, "energy_above_hull_meV_per_atom": 20, "band_gap_eV": 0.0, "states_at_fermi_level_per_eV_per_atom": 0.13, "unenhanced_sommerfeld_coefficient_mJ_per_K2_per_mol_of_atoms": 0.31, "density_g_per_cm3": 2.9, "volume_Å3_per_atom": 24.98, "magnetic_order": "ferromagnetic", "kind_of_order_is_decided_in_this_method": true, "net_moment_μB_per_formula_unit": 9.0, "dimensions_of_bonding": 3, "is_polar": false, "nearest_neighbours_Å": {"Mn–Cl": 2.42, "Ag–Cl": 2.58, "K–Cl": 3.5}, "neighbours": {"K1": "12 Cl (6 at 3.51 and 6 at 3.53 Å) [KCl₁₂ cuboctahedron]", "K2": "12 Cl (3 at 3.50, 6 at 3.53 and 3 at 3.60 Å) [KCl₁₂ cuboctahedron]", "Ag": "6 Cl at 2.58 Å [AgCl₆ octahedron]", "Mn": "6 Cl (3 at 2.42 and 3 at 2.50 Å) [MnCl₆ octahedron]", "Cl1": "2 Mn at 2.50 Å (180° apart) and 4 K (2 at 3.53 and 2 at 3.60 Å)", "Cl2": "1 Mn at 2.42 Å, 1 Ag at 2.58 Å (Mn–Cl–Ag 179°) and 4 K (1 at 3.50, 1 at 3.51 and 2 at 3.53 Å)"}, "lowest_mixture_of_other_formulas": [{"formula": "K2AgMnCl6", "space_group": "P2_1/c", "share_of_atoms": 0.667, "formation_energy_eV_per_atom": -1.588, "structure_is_from": "our own calculations"}, {"formula": "KMnCl3", "space_group": "Pnma", "share_of_atoms": 0.333, "formation_energy_eV_per_atom": -1.919, "structure_is_from": "the Materials Project"}], "energy_above_that_mixture_meV_per_atom": 20}, "structure": {"cell": {"a": 7.06, "c": 8.678}, "sites": [["K", "1a", 0, 0, 0], ["K", "2d", "1/3", "2/3", 0.3426], ["Ag", "1b", 0, 0, 0.5], ["Mn", "2d", "1/3", "2/3", 0.834], ["Cl", "3e", 0.5, 0, 0], ["Cl", "6i", 0.1707, 0.8293, 0.6744]], "relaxed_in": "r²SCAN+U+rVV10 (U = 1.7 eV on Mn)", "before_relaxation": {"source": "a calculated one from the Alexandria database", "space_group": "P-3m1", "cell": {"a": 7.133, "c": 8.811}, "sites": [["K", "1a", 0, 0, 0], ["K", "2d", "1/3", "2/3", 0.342], ["Ag", "1b", 0, 0, 0.5], ["Mn", "2d", "1/3", "2/3", 0.8345], ["Cl", "3e", 0.5, 0, 0], ["Cl", "6i", 0.1728, 0.8272, 0.6806]]}}, "notes_on_the_results": {"notes": ["Through its 6 Cl, Ag shares corners with 6 Mn. Through its 6 Cl, Mn shares corners with 3 Ag and 3 Mn (Mn–Cl–Mn 180°). That count leaves out K.", "The Mn ions lie on a symmetry axis and, by a rough count from the net moment, may have their d level partly filled, and no run started from a Jahn–Teller distortion that alternates from ion to ion. So r²SCAN+U+rVV10 could have missed a gap that needs such a distortion, or an order of the orbitals or charges.", "Occupations of the d shells' natural orbitals, out of 1 for each spin, with U = 1.7 eV on Mn: Mn, majority 1.00 × 3, 0.94 × 2 and minority 0.12 × 2, 0.04 × 3.", "The electrons with a U may settle in several states, and this is the lowest that a search found in this cell.", "Its Fermi level lies about 0.6 eV below a gap of about 2.7 eV, with 1 hole between them for every 15 atoms.", "The crystal comes out as a metal with its U, which suits insulators: a U favours moments, and an order of charges or orbitals that would open a gap can be missed."]}, "run_times": {"relaxation_and_ground_state": ["The learned potential PET-OMat, first guess at the structure, which DFT may not use (15 atoms): 12 s on 4 vCPUs (AMD EPYC).", "r²SCAN+U+rVV10 single point, 4 runs (15 atoms, spin-polarised): from 10 s to 32 s (both of those: 36 k-points) on 4 vCPUs, summing to 80 s.", "r²SCAN+U+rVV10 single point, 13 runs (spin-polarised, light settings): from 8 s (15 atoms, 100 k-points) to 3.0 min (60 atoms, 48 k-points) on 16 vCPUs, summing to 8.2 min.", "r²SCAN+U+rVV10 search for the lowest filling of the orbitals, 2 runs (15 atoms, 9 k-points, spin-polarised, light settings): 11 to 36 s each on 4 vCPUs.", "r²SCAN+U+rVV10 relaxation, 6 runs (spin-polarised): from 20 s (15 atoms, 288 k-points, 2 steps) to 78 s (30 atoms, 81 k-points, 5 steps) on 16 vCPUs, summing to 5.3 min.", "r²SCAN+U+rVV10 single point with band energies, 2 runs (15 atoms, 288 k-points, spin-polarised): 23 s (bands at 8 k-points) and 54 s (bands at 104 k-points) on 16 vCPUs (Intel Xeon).", "Together these used 4.1 vCPU-hours."]}}